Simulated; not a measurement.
{"formula": "AlRhO3", "space_group": "P6_3/mmc", "property": "surface energy and band edges", "of": {"face": "(1 0 -1 1)", "termination": "half a plane of Rh, with 2 O at 0.66 Å beneath it as cut"}, "method": {"name": "r²SCAN on a slab, with HSE06 for the band edges that are marked so", "program": "dft", "known_error": "In our tests on ten faces, ionisation energies were on average 0.4 eV off in HSE06 and 0.8 in r²SCAN, and up to 1.1 and 1.7 too low (MgO), and seven faces' affinities 0.3 and 0.4 eV off on average, and up to 0.9 and 1.2; the surface energy is untested."}, "notes": ["The band edges are the crystal's own, and leave out the face's states in the gap.", "The cut leaves half of one plane on each side, and a face that ends in a whole plane can have very different values.", "The cut breaks 13.3 Rh–O (2.06 Å) and 5.3 Al–O (1.80 Å) bonds per nm², for the two new faces together.", "The slab is bare and stoichiometric. A learned potential (PET-OMat) chose its cut and starting positions, from which r²SCAN relaxed it, with its middle held. A reconstruction may have been missed.", "The remaining notes are on the crystal's structure and ground state.", "In our tests on compounds of Rh, Ir, Pd, Pt or Au with oxygen or a halogen, the gap in r²SCAN was typically 30 to 50% narrower than HSE06's, which may itself be too wide."], "structure": {"cell": {"a": 3.116, "c": 11.757}, "sites": [["Al", "2c", "1/3", "2/3", 0.25], ["Rh", "2a", 0, 0, 0], ["O", "2b", 0, 0, 0.25], ["O", "4f", "1/3", "2/3", 0.0861]], "relaxed_in": "r²SCAN", "starting_structure": "a calculated one from the Materials Project", "slab": {"atoms": 120, "thickness_A": 15.8, "surface_cell": {"a": 6.23, "b": 12.16, "gamma": 82.6}}}, "values": {"surface_energy_J_per_m2": 1.96, "ionisation_energy_eV": 5.63, "electron_affinity_eV": 3.4, "ionisation_energy_hse06_eV": 6.55, "electron_affinity_hse06_eV": 2.7, "gap_at_face_eV": 0.96, "filled_surface_states_above_valence_top_eV": 0.26, "empty_surface_states_below_conduction_bottom_eV": 1.01, "tensile_surface_stress_averaged_over_directions_N_per_m": 0.3, "outer_atoms_move_out_from_slab_middle_A": {"Rh": -0.41}}, "ground_state": {"method": "r²SCAN", "program": "dft", "energy_above_hull_meV_per_atom": 39, "magnetic_order": "none"}, "notes_on_the_results": {"notes": ["The remaining notes are on the crystal's structure and ground state.", "The crystal lies 39 meV per atom above another structure of this formula, one from our own calculations in space group P6_3/mmc too but with its atoms arranged differently."]}, "run_times": {"this_property": ["The learned potential PET-OMat, first guess at the structure, which DFT may not use (10 atoms): 9 s on 4 vCPUs (AMD EPYC).", "The learned potential PET-OMat, screening and relaxations of candidate slabs, 3 runs (at most 128 atoms): from 58 s (1 face) to 5.3 min (13 faces) on 16 vCPUs, summing to 8.4 min.", "r²SCAN single point, 8 runs: from 6 s (10 atoms, 147 k-points) to 2.2 min (10 atoms, 2,250 k-points) on 4 vCPUs (Intel Xeon), summing to 5.9 min.", "r²SCAN single point, 7 runs (cell with vacuum): from 16 s (80 atoms, 6 k-points) to 5.4 min (60 atoms, 90 k-points) on 16 vCPUs (Intel Xeon), summing to 11 min.", "r²SCAN single point, 5 runs: from 10 s (10 atoms, 1,944 k-points) to 19 s (20 atoms, 28 k-points, cell with vacuum) on 4 vCPUs, summing to 67 s.", "r²SCAN relaxation in a fixed cell, 5 runs (cell with vacuum): from 14 s (40 atoms, 18 k-points, 5 steps) to 2.2 min (120 atoms, 8 k-points, 7 steps) on 16 vCPUs (Intel Xeon), summing to 5.0 min.", "r²SCAN single point with band energies, 3 runs (cell with vacuum): from 37 s (40 atoms, 28 k-points, bands at 37 k-points) to 2.3 min (120 atoms, 15 k-points, bands at 17 k-points) on 16 vCPUs (Intel Xeon), summing to 4.0 min.", "r²SCAN single point with band energies, 2 runs (10 atoms, bands at 1 k-point): 7 s (128 k-points) and 7 s (98 k-points) on 4 vCPUs (Intel Xeon).", "HSE06 single point with band energies (10 atoms, 128 k-points, bands at 6 k-points): 13 s on 16 vCPUs (Intel Xeon).", "HSE06 single point, 3 runs (cell with vacuum): from 29 s (20 atoms, 12 k-points) to 3.1 min (80 atoms, 6 k-points) on 16 vCPUs (Intel Xeon), summing to 4.9 min.", "r²SCAN relaxation in a fixed cell (20 atoms, 18 k-points, cell with vacuum, 5 steps): 17 s on 4 vCPUs (AMD EPYC).", "Together these used 9.5 vCPU-hours.", "These runs were for 5 cuts of its faces together."]}}